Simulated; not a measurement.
{"formula": "Mg2AlTaN4", "space_group": "Pmn2_1", "property": "spontaneous polarisation and its reversal", "method": {"name": "r²SCAN, by the Berry phase along a path from a relaxed non-polar structure, at 0 K", "program": "The DFT code, with our own scripts for that structure, the path, the branch and the barrier", "known_error": "In our tests on 22 ferroelectric phases, the polarisation at 0 K was typically 28% from the one measured at finite temperature and usually too high, by half or more in all five with barriers under 5 meV per atom. At worst it was 6.6 times the measured one in SrBi₂Ta₂O₉ and 3.5 times in Sn₂P₂S₆, or 1.9 and 2.3 times other published values, which we took up only after seeing those misses. No measurement tests the barrier or the field."}, "notes": ["The polarisation is the change from the reference, a non-polar structure halfway to the reversed crystal, on the one branch that the Berry phase follows over 7 points of a path from there to the crystal, which are interpolated and not relaxed. It is the charge that this route carries, and one that moves other atoms, or turns whole molecules, can give another size or the opposite sign.", "The reference was relaxed with its symmetry held, and is given with its own axes, origin and order of sites.", "The shifts of the crystal's sites run from the reference to the crystal, and are measured from the mean of the N atoms.", "The ideal field comes from the path's steepest slope of the energy against the polarisation, with the whole crystal turning over at once. Real crystals switch at far lower fields, by moving the walls between domains, if they don't break down first.", "Of four far references that were found, DFT was given only the two that a learned potential, PET-OMat, chose after relaxing each itself. No value here is the potential's.", "References were sought only in the crystal's primitive cell. An antipolar order that needs a larger cell wasn't tried, and could lie far lower, even below the crystal.", "The values leave out spin–orbit coupling.", "The remaining notes are on the crystal's structure and ground state.", "The gap in r²SCAN is typically 20 to 30% too narrow, by our tests."], "caution": "Some of these results are doubtful; see the notes after them.", "structure": {"cell": {"a": 6.572, "b": 5.822, "c": 5.156}, "sites": [["Mg", "4b", 0.2498, 0.1669, 0], ["Al", "2a", 0, 0.3327, 0.4915], ["Ta", "2a", 0, 0.6586, 0.9934], ["N", "2a", 0, 0.3492, 0.1252], ["N", "2a", 0, 0.6388, 0.6194], ["N", "4b", 0.2466, 0.1827, 0.589]], "relaxed_in": "r²SCAN", "starting_structure": "a calculated one from the Alexandria database"}, "values": {"spontaneous_polarisation_μC_per_cm2": 114, "switching_barrier_upper_bound_meV_per_atom": 35.6, "polar_well_depth_upper_bound_meV_per_atom": 29.9, "ideal_switching_field_upper_bound_MV_per_cm": 15.1, "its_components_along_the_axes_μC_per_cm2": {"c": -114}, "quanta_between_branches_μC_per_cm2": {"c": 41.9}, "shifts_along_the_polarisation_Å": {"Mg": 0.54, "Al": 0.59, "Ta": 0.58, "N1": -0.1, "N2": -0.07, "N3": 0.09}, "reference_band_gap_eV": 1.87, "reference_energy_above_the_crystal_meV_per_atom": 29.9, "reference_structure": {"space_group": "Pmmn", "origin_choice": 2, "cell": {"a": 4.301, "b": 6.877, "c": 6.184}, "sites": [["Mg", "4e", 0.25, 0.5025, 0.1608], ["Al", "2a", 0.25, 0.25, 0.6682], ["Ta", "2b", 0.25, 0.75, 0.6573], ["N", "2a", 0.25, 0.25, 0.3575], ["N", "2b", 0.25, 0.75, 0.3448], ["N", "4e", 0.25, 0.0023, 0.8164]]}}, "ground_state": {"method": "r²SCAN", "program": "dft", "energy_above_hull_meV_per_atom": 54, "magnetic_order": "none"}, "notes_on_the_results": {"notes": ["The path has a hump, 57% of the way from the crystal to the reference. It may be far smaller or absent on a better path, and another route could be easier. Without the hump, the barrier would be the reference's own height.", "The path has a gap at every point that was calculated.", "The search went on to far references, which take a large shear, or a shift of over 1.2 Å for some atom or 0.56 Å as a root mean square. Their paths' values are printed only for comparison, since a real crystal may well not switch by so long a route.", "A far one, in space group P-1, lies 54.1 meV per atom above the crystal. Its unrelaxed path's barrier is 805 meV per atom, and it carries 137 μC/cm².", "A far one, in space group I4/mmm, lies 163 meV per atom above the crystal. It gives no polarisation, since it has no gap, or one under 0.15 eV, in r²SCAN (whose gaps are usually too narrow)."]}, "run_times": {"this_property": ["r²SCAN relaxation, 3 runs (16 atoms, 48 k-points): from 16 s (2 steps) to 37 s (10 steps) on 4 vCPUs (Intel Xeon), summing to 71 s.", "r²SCAN relaxation, 3 runs (16 atoms): from 6 s (72 k-points, 2 steps) to 14 s (48 k-points, 15 steps) on 16 vCPUs (AMD EPYC), summing to 31 s.", "r²SCAN single point, 2 runs (16 atoms): 22 s (210 k-points) and 27 s (576 k-points) on 4 vCPUs (Intel Xeon).", "r²SCAN single point (16 atoms, 252 k-points): 11 s on 16 vCPUs (AMD EPYC).", "r²SCAN single point with band energies, 3 runs (16 atoms): from 6 s (72 k-points, bands at 45 k-points) to 11 s (72 k-points, bands at 203 k-points) on 16 vCPUs (AMD EPYC), summing to 24 s.", "r²SCAN single point with band energies (16 atoms, 48 k-points, bands at 11 k-points): 12 s on 4 vCPUs (Intel Xeon).", "r²SCAN single point with Berry-phase polarisation, 8 runs (16 atoms): from 19 s to 42 s (both of those: 240 k-points) on 4 vCPUs (Intel Xeon), summing to 3.6 min.", "r²SCAN single point with Berry-phase polarisation, 10 runs (16 atoms, 294 k-points): 13 to 21 s each on 16 vCPUs (AMD EPYC), summing to 3.0 min.", "The learned potential PET-OMat, screening of polarisation-switching paths (16 atoms, 4 paths): 17 s on 4 vCPUs (Intel Xeon).", "Together these used 89 vCPU-minutes."]}}